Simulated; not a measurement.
{"formula": "Y9Al3N2", "space_group": "P-3m1", "property": "relaxed structure and formation energy", "method": {"name": "r²SCAN", "program": "dft", "known_error": "On alloys and other crystals with few anions or none in our tests, it missed measured formation enthalpies by 0.05 eV per atom and volumes by 1.5% on average. Its competing phases and elements may have used one too. Put on one zero, their energies agreed within 0.13 meV per atom in nine of ten, but about one magnetic run in fifty ended in another state."}, "notes": ["A learned potential took the relaxation's first steps, and DFT finished it. No distortion of lower symmetry was looked for, except any that an order of spins or orbitals brings, so the crystal may be unstable against one.", "The hull is built from a list of measured and predicted phases of these elements, in the same method. Most of those were relaxed by a learned potential and then loosely by DFT, which in a few left the potential's cell as it was.", "In our tests the cohesive energies of 22 transition metals missed by 0.4 eV per atom on average, and a compound carries its elements' errors in proportion.", "The states at the Fermi level are averaged over about 0.1 eV.", "A label such as Y1 counts that element's sites, in the structure's order.", "The formation energy is relative to hcp Y (ferromagnetic in r²SCAN, unlike the real metal; the moments lower it by about 40 meV per atom), fcc Al and N₂ molecules.", "Our list of phases has no other structure of this formula, so none was compared."], "caution": "Some of these results are doubtful; see the notes after them.", "structure": {"cell": {"a": 6.772, "c": 8.309}, "sites": [["Y", "3e", 0.5, 0, 0], ["Y", "6i", 0.1698, 0.8302, 0.3292], ["Al", "1a", 0, 0, 0], ["Al", "2d", "1/3", "2/3", 0.6651], ["N", "2d", "1/3", "2/3", 0.1642]], "relaxed_in": "r²SCAN", "before_relaxation": {"source": "a guess, made by putting other elements into a known structure and scaling its cell", "space_group": "P-3m1", "cell": {"a": 6.768, "c": 8.285}, "sites": [["Y", "3e", 0.5, 0, 0], ["Y", "6i", 0.1707, 0.8293, 0.3293], ["Al", "1a", 0, 0, 0], ["Al", "2d", "1/3", "2/3", 0.6655], ["N", "2d", "1/3", "2/3", 0.1733]]}}, "values": {"formation_energy_eV_per_atom": -0.776, "energy_above_hull_meV_per_atom": 52, "cohesive_energy_eV_per_atom": 4.88, "band_gap_eV": 0.0, "states_at_fermi_level_per_eV_per_atom": 0.71, "unenhanced_sommerfeld_coefficient_mJ_per_K2_per_mol_of_atoms": 1.68, "density_g_per_cm3": 4.57, "volume_Å3_per_atom": 23.57, "magnetic_order": "ferromagnetic", "kind_of_order_is_decided_in_this_method": false, "net_moment_μB_per_formula_unit": 1.21, "dimensions_of_bonding": 3, "is_polar": false, "nearest_neighbours_Å": {"Y–N": 2.36, "Y–Al": 3.38}, "neighbours": {"Y1": "2 N at 2.38 Å (180° apart), 8 Y (4 at 3.35 and 4 at 3.39 Å) and 4 Al (2 at 3.39 and 2 at 3.40 Å)", "Y2": "1 N at 2.36 Å, 8 Y at 3.32 to 3.47 Å and 4 Al (1 at 3.38 and 3 at 3.39 Å)", "Al1": "12 Y (6 at 3.38 and 6 at 3.39 Å) [cuboctahedron]", "Al2": "12 Y (9 at 3.39 and 3 at 3.40 Å) [cuboctahedron]", "N": "6 Y (3 at 2.36 and 3 at 2.38 Å) [NY₆ octahedron]"}, "lowest_mixture_of_other_formulas": [{"formula": "Y3AlN", "space_group": "Pm-3m", "share_of_atoms": 0.714, "formation_energy_eV_per_atom": -1.059, "structure_is_by_analogy": true}, {"formula": "Y2Al", "space_group": "Pnma", "share_of_atoms": 0.214, "formation_energy_eV_per_atom": -0.336, "structure_is_from": "the Materials Project"}, {"formula": "Y", "share_of_atoms": 0.071}], "energy_above_that_mixture_meV_per_atom": 52}, "notes_on_the_results": {"notes": ["Another state ties with parallel spins, which are shown by convention.", "The magnetic order is undecided, since the lowest states are too close to rank with confidence. DFT often gives a metal weak moments that the real one lacks, so this one's may not be real."]}, "run_times": {"relaxation_and_ground_state": ["The learned potential PET-MAD, first guess at the structure, which DFT may not use (14 atoms): 13 s on 4 vCPUs (Intel Xeon).", "r²SCAN single point, 4 runs (14 atoms): from 11 s (144 k-points, light settings) to 21 s (36 k-points, spin-polarised) on 4 vCPUs (AMD EPYC), summing to 66 s.", "r²SCAN single point, 8 runs (spin-polarised): from 5 s (14 atoms, 144 k-points, light settings) to 78 s (28 atoms, 72 k-points, light settings) on 16 vCPUs (AMD EPYC), summing to 3.9 min.", "r²SCAN relaxation, 3 runs (14 atoms, 4 steps): from 10 s (144 k-points) to 18 s (144 k-points, spin-polarised) on 16 vCPUs (AMD EPYC), summing to 38 s.", "r²SCAN single point with band energies (14 atoms, 288 k-points, bands at 104 k-points, spin-polarised): 32 s on 16 vCPUs (AMD EPYC).", "Together these used 86 vCPU-minutes."]}}